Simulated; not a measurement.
{"formula": "BaSrZr2O6", "space_group": "P4/mmm", "property": "orbital make-up of the electronic states", "method": {"name": "r²SCAN, with Löwdin's projections of the states", "program": "our DFT code", "known_error": "In our tests on 61 crystals, our DFT code and VASP agreed within 0.05 eV on a centre and 1 point on a share nine times in ten, but another choice of orbitals often changes a share by 10 to 60% of itself, and typically moves a centre by 0.1 eV, or by 0.3 for an early metal's d and 0.7 for a metal's p."}, "notes": ["Our DFT code projects the states on free atoms' orbitals, made orthogonal by Löwdin's method, and our own script averages over energy, so counts and shares are approximate.", "A shell's centre is the mean energy of the middle 80% of its filled states, over all its element's atoms, and its marks are the means around their 10% and 90% points. Its count includes its share of the bonds, so a formally empty shell has one too.", "What a shell has below the lowest energy that is counted, as in the 2s bands of N, O and F, is left out, so its count can be short.", "Energies are from the valence-band top, and states are counted down to −12 eV, or −17 for Ba 5p. A shell may have gaps between its marks, so its centre is a mean and needn't be a level. Weight in a distant band can pull a mark far out, and the centre too.", "The shares of the highest filled and the lowest empty state are means over any states that are degenerate with them. Those within 0.3 eV can differ, since a flatter band nearby can outweigh that state.", "The rest of the states lies in shells that aren't named, such as most elements' outer s, or in no orbital, as between the atoms. Most metals' empty p shells aren't projected on, so their neighbours' counts and shares take in part of that weight.", "The empty d shells of Ba and Sr are projected on for the shares, and not for the counts.", "The d shells of Ba and Sr are wide enough to take in part of the neighbours' states, so their weight in the filled states can be too high.", "These states are calculated without spin–orbit coupling, which would split Ba 5p.", "The remaining notes are on the crystal's structure and ground state.", "The gap in r²SCAN is typically 20 to 30% too narrow, by our tests."], "structure": {"cell": {"a": 4.176, "c": 8.352}, "sites": [["Ba", "1a", 0, 0, 0], ["Sr", "1b", 0, 0, 0.5], ["Zr", "2h", 0.5, 0.5, 0.2534], ["O", "1c", 0.5, 0.5, 0], ["O", "1d", 0.5, 0.5, 0.5], ["O", "4i", 0, 0.5, 0.2567]], "relaxed_in": "r²SCAN", "starting_structure": "a calculated one from the Materials Project"}, "values": {"filled_shells": {"Ba 5p": {"electrons_per_atom": 5.9, "centre_eV": -10.78, "lower_mark_eV": -11.0, "upper_mark_eV": -10.1}, "Zr 4d": {"electrons_per_atom": 1.8, "centre_eV": -2.84, "lower_mark_eV": -3.7, "upper_mark_eV": -1.7}, "O 2p": {"electrons_per_atom": 5.1, "centre_eV": -1.75, "lower_mark_eV": -3.4, "upper_mark_eV": -0.5}}, "shares_within_0.3_eV_of_the_valence_band_top_percent": {"O 2p": 97, "Ba 5d": 1, "Sr 4d": 1, "the rest": 1}, "shares_within_0.3_eV_of_the_conduction_band_bottom_percent": {"Zr 4d": 86, "Ba 5d": 7, "Sr 4d": 5, "O 2p": 2, "the rest": 1}, "shares_of_the_highest_filled_state_percent": {"O 2p": 99, "the rest": 1}, "shares_of_the_lowest_empty_state_percent": {"Zr 4d": 86, "Ba 5d": 8, "Sr 4d": 6}}, "ground_state": {"method": "r²SCAN", "program": "our DFT code", "energy_above_hull_meV_per_atom": 25, "magnetic_order": "none"}, "notes_on_the_results": {"notes": ["The highest energy at which Ba 5p holds most of the states is −10.62 eV, and the next band begins 6.70 eV above that."]}, "run_times": {"this_property": ["Our DFT code, r²SCAN single point with density of states, 2 runs (10 atoms, 108 k-points, 1,183-point k-mesh for the density of states): 8 to 9 s each on 16 vCPUs (AMD EPYC).", "Of these, the runs added for the analysis of the shells (methods run: r²SCAN) used 2.4 vCPU-minutes.", "Of these, the runs added for the analysis of the band edges (methods run: r²SCAN) used 2.1 vCPU-minutes.", "A calculation may also rest on runs that weren't added for it."]}}